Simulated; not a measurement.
{"stack_from_the_bottom_up": "Mo(110) | Sc-terminated Al2Sc(111)", "subject": "The electrical resistance and the adhesion of a clean, sharp join of two conductors, as at the floor of a via in a chip's wiring.", "series": ["Sharp joins with Mo(110) (what changes is the other conductor, and with it the match of the lattices)", "Sharp joins with Sc-terminated Al2Sc(111) (what changes is the other conductor, and with it the match of the lattices)"], "method": {"structure": "Plane-wave PAW r²SCAN in our DFT code, at 0 K, with a smooth cutoff centred on 450 eV and no spin–orbit coupling. The slab has 142 atoms and 99 Å², with vacuum beyond it and a dipole correction. Its crystals share one plane lattice, at which each bulk was relaxed along the normal. Each lead's outer planes keep that bulk's spacing, and the upper ones move as one block. The rest was relaxed with 10 k-points in the plane and 0.2 eV of Gaussian smearing, with spin. The candidate forms were ranked without spin, and only the lowest few were tried with it.", "search": "The learned potentials PET-MAD-XS and PET-MAD proposed forms, in 360 relaxations and short anneals. Those varied each crystal's translation and twin, and the number of each lead's atoms at its face (by whole formula units), which come from or go to its bulk. 2 of 2 independent searches ended within 0.01 J/m² of PET-MAD's lowest. r²SCAN relaxed 5 forms, and a further search followed. It held a compound lead's face at a fixed, higher count of atoms, in 5 separate runs on the same potentials, with 330 relaxations and anneals in all. Added atoms could reach further out by their own volume, but forms whose first layers mixed were set aside. Searches like the first, with that room, went on from its lowest forms for 360 more. r²SCAN relaxed 13 new forms, and the lowest of all that kept both leads' crystals whole is given. The faces, their terminations and orientation, and the repeat were chosen, and not searched. The interfaces were kept sharp, so mixing and reaction weren't tried.", "resistance": "Landauer transmission at zero bias between two semi-infinite perfect crystals, from plane-wave PAW DFT in our DFT code, in r²SCAN, PBEsol and LAK (the meta-GGA of Lebeda, Aschebrock and Kümmel), all on one structure. The junction's potential comes from a slab of 280 atoms, with about 15 Å or more of each crystal, k-points that span 38 Å or more, a Gaussian smearing of 0.1 eV and no search for lower electronic states. Each crystal's potential comes from a bulk run of its own. The plane waves fade out smoothly around 450 eV in r²SCAN, 300 eV in PBEsol and 570 eV in LAK. The conductance per area, G, is averaged over the electrons' energies at 300 K, with the atoms at rest, and is summed over 56 inequivalent k-points in r²SCAN, on a fixed mesh of 18×6. With G₁ and G₂ the perfect crystals' ballistic conductances, the specific resistance is 1/G − (1/G₁ + 1/G₂)/2, a formula that takes the arriving electrons' directions to be randomised. 1 fΩ m² is 10⁻¹⁵ Ω m².", "adhesion": "The work of adhesion parts two materials. A bare lead is left with a perfect, pure face, for which any atoms come from or go to its bulk. Each half keeps the stack's plane lattice, and was shaken and relaxed by r²SCAN, with no search for reconstructions. The energies are single points with 18 k-points and 0.15 eV of smearing, extrapolated to none, each with a search for lower electronic states, which tries other magnetic orders in r²SCAN only. PBEsol and RPBE use r²SCAN's structures, scaled evenly to their own mean volume of the two leads."}, "checks_and_errors": {"resistance": "This method missed its lab check. On sharp joins of 27 pairs of elemental metals, the main method differed from the resistances measured in cold, mostly sputtered multilayers by a factor of 1.8 on average, with 16 too high, and several off by over threefold. A magnet counted by a quarter of the sum of its two spins' resistances. Without the 4 pairs that mix most in those samples the mean factor was 1.6. Where two pairs' measurements differ by over 75%, it ordered them rightly 83% of the time. Through a layer of h-BN it was many orders of magnitude under the one measurement, whose transferred sheet may not have been in clean contact. We found no usable measurement for a conducting liner, a residue or a compound's join. As a second code, SIESTA with TBtrans repeated 88 of our smaller junctions in PBEsol, on the same structures and by the same formula. Of those, 53 had a liner or residue, and 81 were drawn at random. It gave no result on 2 more. It hadn't finished 2 more. Our DFT code's whole resistance differed from SIESTA's by a median 1.9%, and by at most 17%.", "adhesion": "Works of adhesion missed our lab check, on 12 similar pairs, nearly all with Cu. Clean cells at 0 K differed from the measurements, most of which were made hot, by 99% of their size on average (10 too high).", "our_tests_of_these_stacks": "In 12 stacks, longer leads with refined k-points moved the resistance by under 4%, but by 9% through graphene. In eight, denser k-points moved the work by under 1%. Relaxing 4 Å more of each lead moved the work by up to 3%, and the resistance by up to 4% in six joins and by 5, 9 and 21% through three crystalline films. In 12 joins drawn at random, a search of twice the effort from another seed found a form over 0.01 J/m² lower once, by 0.02 J/m². Another orientation can change both values far more. ", "limits": "A real join is often rough, mixed or contaminated. A small repeat has no widely spaced misfit dislocations, and fixes the crystals' orientation and strain."}, "layers_in_r²SCAN": {"lower Mo": {"crystal": "bcc", "surface_cells": 14, "principal_strains_in_the_plane_percent": [1.9, -1.6], "strain_along_the_normal_percent": 0.1}, "upper Al2Sc": {"crystal": "C15", "surface_cells": 4, "principal_strains_in_the_plane_percent": [1.6, -1.9], "strain_along_the_normal_percent": 0.1, "least_angle_between_its_closest_rows_and_those_of_the_crystal_below_deg": 0}, "atoms_added_to_the_lower_and_the_upper_lead's_perfect_face": [0, 12]}, "resistance": {"by_method": {"r²SCAN": {"specific_resistance_fOhm_m2": 2.36, "conductance_per_fOhm_m2": 0.2699, "perfect_crystal's_ballistic_conductance_per_fOhm_m2": {"lower Mo": 1.16, "upper Al2Sc": 0.545}, "percent_of_channels_reflected": {"lower Mo": 76.7, "upper Al2Sc": 50.5}, "percent_that_must_reflect_for_want_of_a_channel_at_the_same_wavevector_of_this_cell": {"lower Mo": 53.0, "upper Al2Sc": 1.0}, "change_in_the_resistance_on_every_other_k_point_percent": -1.5}, "PBEsol": {"specific_resistance_fOhm_m2": 2.29, "conductance_per_fOhm_m2": 0.2751, "perfect_crystal's_ballistic_conductance_per_fOhm_m2": {"lower Mo": 1.19, "upper Al2Sc": 0.542}, "percent_of_channels_reflected": {"lower Mo": 77.0, "upper Al2Sc": 49.3}, "percent_that_must_reflect_for_want_of_a_channel_at_the_same_wavevector_of_this_cell": {"lower Mo": 55.0, "upper Al2Sc": 0.0}, "change_in_the_resistance_on_every_other_k_point_percent": -2.2}, "LAK": {"specific_resistance_fOhm_m2": 2.44, "conductance_per_fOhm_m2": 0.2626, "perfect_crystal's_ballistic_conductance_per_fOhm_m2": {"lower Mo": 1.11, "upper Al2Sc": 0.547}, "percent_of_channels_reflected": {"lower Mo": 76.4, "upper Al2Sc": 52.0}, "percent_that_must_reflect_for_want_of_a_channel_at_the_same_wavevector_of_this_cell": {"lower Mo": 51.0, "upper Al2Sc": 1.0}, "change_in_the_resistance_on_every_other_k_point_percent": -0.8}}, "range_across_methods_as_percent_of_their_mean": 6.3, "what_it_adds_to_a_via_of_10_by_10_nm_in_r²SCAN_ohm": 23.6, "specific_resistance_if_the_join_scattered_every_electron_at_random_from_r²SCAN's_leads_fOhm_m2": 1.35}, "adhesion": {"lower Mo | upper Al2Sc": {"work_of_adhesion_J_m2": {"r²SCAN": 3.18, "PBEsol": 3.41, "RPBE": 2.77}, "work_functions_of_the_parted_faces_in_r²SCAN_eV": {"lower half": 4.55, "upper half": 3.52}}}, "other_low_forms": [{"r²SCAN_energy_over_the_given_form_J_m2": 0.017, "r²SCAN_specific_resistance_fOhm_m2": 2.28, "spin": "Unlike the given form's, its transmission has moments of up to 0.3 μB.", "doubts": ["Some of these results are doubtful; see the notes after them."], "notes_on_the_results": {"doubts": ["In r²SCAN: the program warned of bulk lead scf."]}}], "with_copper_for_comparison": {"Cu(111) | Mo(110)": {"specific_resistance_fOhm_m2": {"r²SCAN": 1.46, "PBEsol": 1.39, "LAK": 1.53}, "work_of_adhesion_J_m2": {"r²SCAN": 3.58, "PBEsol": 3.82, "RPBE": 2.85}}, "Cu(111) | Sc-terminated Al2Sc(111)": {"specific_resistance_fOhm_m2": {"r²SCAN": 1.44, "PBEsol": 1.44, "LAK": 1.48}, "work_of_adhesion_J_m2": {"r²SCAN": 2.98, "PBEsol": 3.15, "RPBE": 2.4}}}, "bonds_and_charges_in_r²SCAN": {"lower Mo | upper Al2Sc": {"spacing_of_the_two_first_layers_A": 2.18, "their_ranges_of_heights_A": [0.28, 0.69], "pairs_of_the_two_materials": {"Mo-Al": {"shortest_A": 2.53, "within_3.19_A": {"per_nm2": 32.5, "mean_A": 2.8}}, "Mo-Sc": {"shortest_A": 2.79, "within_3.48_A": {"per_nm2": 13.2, "mean_A": 3.14}}}, "atoms_at_the_interface": {"lower Mo": {"Mo": {"atoms": 14, "mean_hirshfeld_moment_muB": 0.0}}, "upper Al2Sc": {"Sc": {"atoms": 3, "mean_hirshfeld_moment_muB": -0.02}, "Al": {"atoms": 9, "mean_hirshfeld_moment_muB": 0.0}}}}, "the leads' deeper relaxed planes": {"lower Mo": {"Mo": {"atoms": 28, "mean_hirshfeld_moment_muB": 0.0}}, "upper Al2Sc": {"Sc": {"atoms": 12, "mean_hirshfeld_moment_muB": -0.02}, "Al": {"atoms": 16, "mean_hirshfeld_moment_muB": 0.0}}}}, "notes": ["The given form has 12 atoms added to the upper Al2Sc's perfect face. That takes diffusion, so a real interface needn't reach it. ", "The upper Al2Sc is Sc-terminated as cut and when bare, but here its first layer is 9 Al + 3 Sc.", "r²SCAN found moments of up to 0.8 μB in the stack and 0.8 μB in the upper half, counting the slab's far faces.", "PBEsol found moments of up to 0.3 μB in the stack, counting the slab's far faces.", "RPBE found moments of up to 0.6 μB in the stack and 0.5 μB in the upper half, counting the slab's far faces.", "The first layer of a lead with added atoms, whose spacing is given, ends at the widest gap in height that begins within 1 Å of its outermost atom."], "structure": {"about": "The relaxed slab. Its first 28 atoms and its next 24 are perfect crystal, which the lower and the upper lead continue.", "cell_A": [[5.4004, 0.0, 0.0], [-0.4548, 18.2594, 0.0], [0.0, 0.0, 35.0]], "atoms_A": [["Mo", 3.728, 5.217, 8.73], ["Mo", 2.891, 7.825, 8.73], ["Mo", 2.055, 10.434, 8.73], ["Mo", 1.218, 13.042, 8.73], ["Mo", 0.382, 15.651, 8.73], ["Mo", 0.0, 0.0, 8.73], ["Mo", 4.564, 2.608, 8.73], ["Mo", 1.027, 5.217, 8.73], ["Mo", 0.191, 7.825, 8.73], ["Mo", 4.755, 10.434, 8.73], ["Mo", 3.918, 13.042, 8.73], ["Mo", 3.082, 15.651, 8.73], ["Mo", 2.7, 0.0, 8.73], ["Mo", 1.864, 2.608, 8.73], ["Mo", 4.659, 6.521, 6.5], ["Mo", 3.823, 9.13, 6.5], ["Mo", 2.986, 11.738, 6.5], ["Mo", 2.15, 14.347, 6.5], ["Mo", 1.314, 16.955, 6.5], ["Mo", 0.932, 1.304, 6.5], ["Mo", 0.095, 3.913, 6.5], ["Mo", 1.959, 6.521, 6.5], ["Mo", 1.123, 9.13, 6.5], ["Mo", 0.286, 11.738, 6.5], ["Mo", 4.85, 14.347, 6.5], ["Mo", 4.014, 16.955, 6.5], ["Mo", 3.632, 1.304, 6.5], ["Mo", 2.796, 3.913, 6.5], ["Al", 1.196, 15.027, 26.662], ["Al", 4.238, 1.332, 26.662], ["Al", 1.424, 5.897, 26.662], ["Al", 4.01, 10.462, 26.662], ["Al", 3.897, 15.027, 26.662], ["Al", 1.537, 1.332, 26.662], ["Al", 4.124, 5.897, 26.662], ["Al", 1.31, 10.462, 26.662], ["Al", 2.49, 17.309, 26.662], ["Al", 0.131, 3.615, 26.662], ["Al", 2.717, 8.179, 26.662], ["Al", -0.097, 12.744, 26.662], ["Sc", -0.218, 17.315, 28.3], ["Sc", 2.823, 3.62, 28.3], ["Sc", 0.009, 8.185, 28.3], ["Sc", 2.596, 12.75, 28.3], ["Al", 2.524, 15.79, 28.846], ["Al", 0.165, 2.096, 28.846], ["Al", 2.752, 6.66, 28.846], ["Al", -0.062, 11.225, 28.846], ["Sc", -0.134, 14.266, 29.391], ["Sc", 2.907, 0.571, 29.391], ["Sc", 0.093, 5.136, 29.391], ["Sc", 2.68, 9.701, 29.391], ["Mo", 0.955, 1.34, 15.389], ["Mo", 0.059, 3.937, 15.426], ["Mo", 4.655, 6.586, 15.445], ["Mo", 3.833, 9.147, 15.45], ["Mo", 2.966, 11.676, 15.485], ["Mo", 2.146, 14.317, 15.41], ["Mo", 1.311, 16.929, 15.297], ["Mo", 3.693, 1.352, 15.266], ["Mo", 2.768, 3.902, 15.45], ["Mo", 1.981, 6.577, 15.307], ["Mo", 1.122, 9.124, 15.549], ["Mo", 0.295, 11.716, 15.393], ["Mo", 4.798, 14.272, 15.332], ["Mo", 4.022, 16.933, 15.391], ["Mo", 1.859, 2.631, 13.188], ["Mo", 1.021, 5.223, 13.188], ["Mo", 0.173, 7.833, 13.212], ["Mo", 4.759, 10.424, 13.22], ["Mo", 3.918, 13.017, 13.192], ["Mo", 3.095, 15.639, 13.168], ["Mo", 2.702, 0.007, 13.141], ["Mo", 4.572, 2.64, 13.177], ["Mo", 3.726, 5.231, 13.184], ["Mo", 2.887, 7.853, 13.195], ["Mo", 2.051, 10.419, 13.216], ["Mo", 1.24, 13.027, 13.193], ["Mo", 0.388, 15.62, 13.153], ["Mo", 0.005, -0.005, 13.155], ["Mo", 2.795, 3.925, 10.961], ["Mo", 1.954, 6.531, 10.965], ["Mo", 1.119, 9.131, 10.973], ["Mo", 0.291, 11.73, 10.968], ["Mo", 4.856, 14.332, 10.96], ["Mo", 4.018, 16.951, 10.95], ["Mo", 3.629, 1.311, 10.954], ["Mo", 0.094, 3.923, 10.96], ["Mo", 4.655, 6.53, 10.969], ["Mo", 3.821, 9.132, 10.968], ["Mo", 2.989, 11.724, 10.968], ["Mo", 2.161, 14.337, 10.958], ["Mo", 1.319, 16.948, 10.953], ["Mo", 0.928, 1.312, 10.954], ["Sc", -0.089, 14.381, 19.85], ["Sc", 2.928, 0.517, 19.912], ["Sc", 3.584, 5.241, 17.762], ["Sc", 2.371, 10.365, 18.649], ["Al", 2.611, 13.104, 19.932], ["Al", -0.262, 17.217, 20.235], ["Sc", -0.154, 11.329, 20.455], ["Sc", 2.533, 15.838, 21.021], ["Sc", 0.219, 1.918, 20.732], ["Sc", 2.762, 6.568, 20.524], ["Al", 3.927, 13.477, 22.32], ["Al", 1.116, 18.062, 22.447], ["Al", 4.172, 4.358, 22.353], ["Al", 1.323, 8.973, 21.778], ["Al", 1.237, 13.481, 22.319], ["Al", 3.844, 18.065, 22.457], ["Al", 1.498, 4.346, 22.339], ["Al", 4.057, 8.941, 22.028], ["Al", -0.173, 15.783, 22.442], ["Al", 2.895, 2.091, 22.36], ["Al", 0.068, 6.682, 22.023], ["Al", 2.618, 11.224, 22.074], ["Sc", 2.517, 15.766, 24.04], ["Sc", 0.182, 2.109, 23.971], ["Sc", 2.756, 6.707, 23.812], ["Sc", -0.072, 11.18, 23.79], ["Al", -0.136, 14.186, 24.506], ["Al", 2.913, 0.593, 24.538], ["Al", 0.111, 5.204, 24.44], ["Al", 2.658, 9.68, 24.308], ["Sc", 2.604, 12.695, 24.988], ["Sc", -0.201, 17.295, 25.078], ["Sc", 2.849, 3.643, 25.01], ["Sc", 0.015, 8.183, 24.953], ["Al", 5.0, 10.366, 17.559], ["Al", 2.737, 7.854, 17.526], ["Sc", 3.017, 15.647, 17.923], ["Al", 4.329, 2.536, 17.671], ["Sc", -0.004, 7.933, 18.954], ["Al", 0.354, 15.586, 17.323], ["Al", 1.603, 2.715, 17.688], ["Sc", 0.103, -0.002, 17.746], ["Al", 1.283, 12.945, 17.553], ["Al", 0.924, 5.602, 17.384], ["Al", 4.009, 12.881, 17.595], ["Al", 2.781, 0.05, 17.235], ["Sc", 0.159, 4.729, 19.834], ["Al", 2.862, 3.524, 20.027]]}, "run_times": ["r²SCAN relaxation of a bulk crystal, in our DFT code (1 atoms): 4 s on 8 vCPUs (AMD EPYC).", "r²SCAN relaxation of a bulk crystal, in our DFT code (6 atoms): 13 s on 16 vCPUs (Intel Xeon).", "r²SCAN relaxation of the bulk crystals on their common plane lattice, in our DFT code (6 atoms): 73 s on 16 vCPUs (Intel Xeon).", "search for the stack's forms with the learned potentials PET-MAD-XS and PET-MAD, 4 runs (130 to 142 atoms): 552 to 762 s each on 16 vCPUs (AMD EPYC).", "r²SCAN relaxation of the stack, in our DFT code, 5 runs (128 to 130 atoms): 617 to 1,104 s each on 16 vCPUs (AMD EPYC, Intel Xeon).", "r²SCAN single point of a strained bulk crystal, in our DFT code, 2 runs (1 to 6 atoms): 33 to 136 s each on 16 vCPUs (AMD EPYC).", "search at one count of a lead's atoms with the learned potentials PET-MAD-XS and PET-MAD, 5 runs (133 to 145 atoms): 196 to 908 s each on 16 vCPUs (AMD EPYC, Intel Xeon).", "r²SCAN relaxation of the stack, in our DFT code, 13 runs (130 to 145 atoms): 20 to 58 s each on one H100.", "r²SCAN single point, in our DFT code, 6 runs (130 to 142 atoms): 135 to 345 s each on one H100.", "r²SCAN relaxation of one of the parted halves, in our DFT code (70 atoms): 323 s on 16 vCPUs (Intel Xeon).", "r²SCAN single point, in our DFT code, 3 runs (60 to 70 atoms): 881 to 1,230 s each on 16 vCPUs (AMD EPYC, Intel Xeon).", "PBEsol relaxation of a bulk crystal, in our DFT code (1 atoms): 6 s on 8 vCPUs (AMD EPYC).", "PBEsol relaxation of a bulk crystal, in our DFT code (6 atoms): 10 s on 16 vCPUs (Intel Xeon).", "PBEsol single point, in our DFT code, 2 runs (60 to 70 atoms): 447 to 647 s each on 16 vCPUs (Intel Xeon, Intel Xeon 6975P-C).", "RPBE relaxation of a bulk crystal, in our DFT code (1 atoms): 6 s on 8 vCPUs (AMD EPYC).", "RPBE relaxation of a bulk crystal, in our DFT code (6 atoms): 11 s on 16 vCPUs (AMD EPYC).", "RPBE single point, in our DFT code, 2 runs (60 to 70 atoms): 282 to 570 s each on 16 vCPUs (AMD EPYC, Intel Xeon).", "r²SCAN relaxation of one of the parted halves, in our DFT code, 2 runs (60 atoms): 13 to 14 s each on one H100.", "PBEsol single point, in our DFT code, 2 runs (130 to 142 atoms): 43 to 48 s each on one H100.", "RPBE single point, in our DFT code, 2 runs (130 to 142 atoms): 33 to 42 s each on one H100.", "PBEsol single point of a strained bulk crystal, in our DFT code (6 atoms): 96 s on 16 vCPUs (AMD EPYC).", "RPBE single point of a strained bulk crystal, in our DFT code (6 atoms): 101 s on 16 vCPUs (AMD EPYC).", "r²SCAN transmission in our DFT code, 3 runs (268 to 280 atoms): 177 to 495 s each on one H100.", "PBEsol transmission in our DFT code, 2 runs (268 to 280 atoms): 126 to 134 s each on one H100.", "LAK transmission in our DFT code, 2 runs (268 to 280 atoms): 233 to 240 s each on one H100."]}